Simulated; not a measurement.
{"formula": "PdAl", "space_group": "P2_13", "property": "barrier to an atom's migration", "of": {"atom": "Al", "mechanism": "interstitial", "path": "the easiest"}, "method": {"name": "r²SCAN in a supercell, on paths from nudged elastic bands in the learned potential PET-MAD", "program": "The DFT code, with UPET 0.3.1 and ASE 3.30 for the paths", "known_error": "For self-interstitials in our tests, plain r²SCAN was within 0.06 eV of the measured barrier in four pure metals, and 0.8 eV above it in platinum."}, "notes": ["The barrier is the least energy, above the lowest form of one isolated interstitial, at which the hops that were found join into an endless path. The energy to make the interstitial, its binding to other defects, and zero-point motion are left out.", "The supercell has 64 atoms and repeats every 9.7 Å, with the crystal's lattice held. The interstitial is neutral, since the crystal is a metal.", "The potential's own figures, the hops' lengths and the size corrections come from structures that the learned potential PET-MAD relaxed and DFT didn't. The potential was trained on r²SCAN.", "Each energy has its own size correction, for the strain between the defect and its periodic copies, which the potential finds in a cell of 256 atoms.", "The search follows a limited number of forms and hops, and can miss a lower path.", "Fixed settings of the search for hops, unless a run says otherwise: BFGS relaxes the defect's forms to 0.015 eV/Å or for 150 steps, whichever comes first. Each hop is first relaxed halfway along, in up to 5 of the roomiest ways past the atoms in between. Only hops that may bear on a barrier, and a few more, get a band, by one of those ways. Another way gets one only if its middle lies below that band's top, so a lower way can be missed. A band starts with 5 to 9 images between its ends, and has springs of 1 eV/Å² and the improved tangent. FIRE moves it to 0.3 eV/Å or for 25 steps, and then, with its top image climbing and looser limits for the others, to 0.04 eV/Å or for 80 steps. A band that passes a resting place is split there. A top image that hasn't settled is then moved on its own, by BFGS. A hop is given up if its ends relax to other places, if over 0.12 eV/Å is left on its top image, or if an atom jumps over 2.2 Å between images. In a larger cell BFGS relaxes each form and saddle to 0.01 eV/Å or for 110 steps, with a saddle kept from moving along its unstable mode, or along its band if none is found. It counts as lost there if its fastest atom's distance to one of its 4 nearest neighbours changes by over 0.3 Å. Any band still running 120 minutes into the search is stopped, and so is any relaxation at 180 minutes.", "Fixed settings of the denser bands in PET-MAD: up to 12 hops that still have no saddle, and may decide the easiest path or the barrier that was asked for, get such bands from two starts, and keep the lower. Those have 7 to 35 images between their ends, whatever number the run has set, and springs of 5 eV/Å². FIRE moves them whole for up to 250 steps, and only then do their top images climb, by BFGS. They are given up 220 minutes into the search, and in this potential the search's other two limits on time are 180 minutes longer than usual.", "Fixed settings of DFT's correction of a hop: it takes up to 10 quasi-Newton steps, which start from the potential's force constants and move no atom over 0.2 Å. They end once the next is predicted to change the energy by under 0.02 eV, or 0.06 after the last that is allowed, and that change is added. A saddle whose first forces reach 0.15 eV/Å (rms) is also tested by a step off it, if any step is left."], "structure": {"cell": {"a": 4.865}, "sites": [["Pd", "4a", 0.1022, 0.1022, 0.1022], ["Al", "4a", 0.4055, 0.4055, 0.4055]], "relaxed_in": "r²SCAN", "starting_structure": "a calculated one from the Materials Project"}, "values": {"barrier_eV": 0.12, "path_crosses_the_crystal": "in all three directions", "hops_calculated_in_DFT": [{"between": "two like interstitial sites", "atoms_move_by_Å": [1.78, 1.78], "saddle_above_the_lowest_form_eV": 0.12}], "neighbours_of_the_atom_that_moves_farthest": {"at_the_limiting_saddle": "4 Pd at 2.30 to 2.60 Å and 3 Al at 2.35 to 2.46 Å", "nearest_other_atom_there": "Pd at 2.78 Å", "nearest_Pd_there_had_they_not_moved": "2.03 to 2.64 Å", "nearest_Pd_when_it_is_on_its_lattice_site": "7 at 2.56 to 2.65 Å"}, "size_correction_in_the_barrier_eV": -0.01, "by_the_learned_potential_alone": {"barrier_eV": 0.12, "energies_along_the_limiting_hop_without_size_correction_eV": [0.0, 0.04, 0.08, 0.11, 0.14, 0.08, 0.01], "limiting_hop_bows_by_Å": 0.2}}, "ground_state": {"method": "r²SCAN", "program": "dft", "energy_above_hull_meV_per_atom": 0, "magnetic_order": "none"}, "notes_on_the_results": {"notes": ["As the potential relaxes it, without DFT, the interstitial is at (0.18, 0.32, 0.68), with 3 Al at 2.35 Å and 4 Pd at 2.40 Å.", "For the interstitial, DFT's energy is that of a structure which the potential relaxed and DFT didn't, since DFT's forces on it were already small.", "On the potential's interstitial and saddle, r²SCAN found forces of 0.07 eV/Å (rms). Relaxing the saddle in r²SCAN moved atoms by up to 0.04 Å. That took 1 step for the saddle.", "In the supercell the potential has 0.14 eV for the saddle that limits its own easiest path, and on the same structures, with no atom moved, a second potential, PET-OMat, has 0.13 eV."]}, "run_times": {"this_property": ["The learned potential PET-MAD, relaxations and nudged elastic bands for an interstitial's hops, then single points of the smaller cell in PET-OMat (65 atoms, at least 1 path, minima and saddles relaxed again with 257 atoms): 1.9 min on 16 vCPUs (AMD EPYC).", "The learned potential PET-MAD, finite-difference Hessian to precondition DFT's steps, 2 runs (65 atoms): 53 to 54 s each on 4 vCPUs (AMD EPYC).", "r²SCAN single point, 3 runs (65 atoms, 54 k-points): 38 s to 1.8 min each on 16 vCPUs (AMD EPYC), summing to 4.0 min.", "Together these used 1.7 vCPU-hours."]}}